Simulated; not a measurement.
{"material": "TaCr₂ on Si(111)", "family": "metallic compounds on silicon and germanium", "design": {"semiconductor": "Si", "face": "(111)", "contact": "TaCr2"}, "name": "TaCr₂ on Si(111)", "semiconductor": "Si", "semiconductor_face": "(111)", "contact": "TaCr2", "contact_structure": "relaxed from COD 1527318", "contact_space_group": "P6_3/mmc", "spin": "none, so any magnetic order is left out", "terminating_element": null, "segregated_element": null, "method": "Periodic cells of alternating semiconductor and contact, each with two interfaces and its own orientation of the contact, which takes the strain. The learned potential PET-MAD chose each cell's endings and arrangement. Our DFT code then relaxed all but the semiconductor's middle in r²SCAN (PAW, 480 eV). A barrier joins r²SCAN's Fermi level to the bulk's HSE06 band edges through the electrostatic potential in that middle, with spin–orbit coupling in the valence edge. It and the interface energy are means of the cell's two interfaces. The interface energy is against the bulk semiconductor and the strained contact, whose strain energy is the learned potential's, at the chemical potentials given, which are in the middle of any range that is left free, and against the pure element for any added atoms. That with no reservoir has each cell at the potentials that favour it least, of those that the two crystals allow. A relaxation has settled once its forces are under 0.12 eV/Å and the next step promises under 0.03 eV, or once they are under 0.35 eV/Å and two steps have gained under 0.03 eV.", "check_against_measurements": {"summary": "This method failed its comparison with measurements on such contacts. Against published barriers of 12 compound contacts on Si and Ge, half of them sputtered nitrides and most with one reading, it was 0.30 eV off (root mean square). The difference between two contacts was 0.36 eV off, which is worse than the 0.26 eV of predicting none, and had the right sign in only 7 of 18 pairs that differ by 0.2 eV or more. Three of the nitrides, including the worst miss, had an amorphous layer at the interface, which the calculation lacks, but it fails without them too. SiGe and interface energies are unchecked. So these values are this method's, and aren't known to be a real contact's.", "properties": {}}, "notes": ["with one cell, the barrier is that of the arrangement found, and another search could give a different one", "every interface is clean and at 0 K; the search lets the outer 3 to 4 Å of each crystal mix, which for a reactive metal can take up most or all of the contact, as that may be only 11 Å thick", "the search is short and can miss the lowest arrangement, and the barriers have no image lowering or band bending", "the k-mesh is shifted to leave out the zone's centre, so states at a band's very edge aren't sampled; a negative barrier means that the Fermi level lies in the band, and its size is rough", "VASP supplied the band edges' small steps from the k-mesh to the true extrema, and the spin–orbit shift"], "electron_barrier_eV": 0.51, "hole_barrier_eV": 0.61, "hse06_band_gap_eV": 1.12, "interface_energy_J_per_m2": 0.65, "interface_energy_with_no_reservoir_J_per_m2": 0.76, "values_are": "means over the cells", "cells_without_a_result": 0, "barrier_standard_error_eV": 0.14, "barrier_standard_error_is": "from the 0.14 eV by which such a contact's cells usually scatter", "chemical_potentials_against_the_elements_eV": {"Si": 0.0, "Ta": -0.16, "Cr": -0.08}, "cells": [{"contact_face": "(0001)", "contact_strains_percent": [4.5, 4.5], "area_angstrom2": 89.7, "formula": "Cr53Si108Ta34", "electron_barrier_eV": 0.51, "hole_barrier_eV": 0.61, "interface_energy_J_per_m2": 0.65, "rough_electron_barriers_at_the_semiconductors_upper_and_lower_faces_from_the_field_in_its_middle_eV": [0.39, 0.63], "depth_of_the_deepest_atom_whose_bonding_differs_from_the_bulks_angstrom": 3.9, "k_mesh": [4, 4, 1], "largest_force_eV_per_angstrom": 0.115, "relaxation_settled": true, "thickest_mixed_layer_angstrom": 0.7, "contact_atoms": 87, "contact_atoms_over_3.6_angstrom_from_the_semiconductors": 60, "structure_from_the_learned_potential": {"lattice_angstrom": [[-1.923, 9.993, 0.0], [-7.693, -6.662, 0.0], [-3.084, -5.742, 36.862]], "species": ["Cr", "Cr", "Cr", "Cr", "Cr", "Cr", "Cr", "Cr", "Cr", "Cr", "Cr", "Cr", "Ta", "Ta", "Ta", "Ta", "Cr", "Cr", "Cr", "Cr", "Ta", "Ta", "Ta", "Ta", "Si", "Si", "Si", "Si", "Si", "Si", "Si", "Si", "Si", "Cr", "Si", "Ta", "Si", "Si", "Si", "Si", "Si", "Si", "Si", "Si", "Si", "Si", "Si", "Si", "Si", "Si", "Si", "Si", "Si", "Si", "Si", "Si", "Si", "Si", "Si", "Si", "Si", "Si", "Si", "Si", "Si", "Si", "Si", "Si", "Si", "Si", "Si", "Si", "Si", "Si", "Si", "Si", "Si", "Si", "Si", "Si", "Si", "Si", "Si", "Si", "Si", "Si", "Si", "Si", "Si", "Si", "Si", "Si", "Si", "Si", "Si", "Si", "Si", "Si", "Si", "Si", "Si", "Si", "Si", "Si", "Si", "Si", "Si", "Si", "Si", "Si", "Si", "Si", "Si", "Si", "Si", "Si", "Si", "Si", "Si", "Si", "Si", "Si", "Si", "Ta", "Si", "Si", "Si", "Si", "Si", "Si", "Si", "Si", "Si", "Si", "Si", "Ta", "Ta", "Ta", "Ta", "Cr", "Cr", "Cr", "Cr", "Ta", "Ta", "Ta", "Ta", "Cr", "Cr", "Cr", "Cr", "Cr", "Cr", "Cr", "Cr", "Cr", "Cr", "Cr", "Cr", "Ta", "Ta", "Ta", "Ta", "Cr", "Cr", "Cr", "Cr", "Ta", "Ta", "Ta", "Ta", "Cr", "Cr", "Cr", "Cr", "Cr", "Cr", "Cr", "Cr", "Cr", "Cr", "Cr", "Cr", "Ta", "Ta", "Ta", "Ta", "Cr", "Cr", "Cr", "Cr", "Ta", "Ta", "Ta", "Ta"], "cartesian_positions_angstrom": [[-5.578, 0.44, -15.006], [-6.079, 2.965, -15.0], [-3.166, -0.37, -14.983], [-4.165, 4.635, -14.978], [-6.55, 5.462, -14.974], [-5.104, -2.028, -14.971], [-8.04, 1.291, -14.962], [-1.247, 1.324, -14.95], [-1.726, 3.781, -14.947], [-7.049, -3.696, -14.95], [-2.701, 8.786, -14.935], [-2.229, 6.322, -14.931], [-3.668, 2.11, -13.573], [-8.46, 3.786, -13.539], [-4.654, 7.118, -13.525], [-7.518, -1.169, -13.531], [-6.579, 1.545, -13.159], [-2.696, 4.918, -13.082], [-5.573, -3.399, -13.052], [-1.684, -0.026, -13.005], [-4.588, -0.658, -12.684], [-5.619, 4.341, -12.648], [-0.758, 2.685, -12.53], [-1.762, 7.733, -12.499], [-5.142, 1.691, -11.338], [-2.302, -1.501, -11.282], [-6.094, -4.818, -11.274], [-3.522, 3.508, -11.284], [-6.499, -2.112, -11.278], [-7.526, 2.589, -11.236], [-3.654, 6.142, -11.221], [-2.783, 1.063, -11.199], [-1.175, 5.444, -11.173], [-6.994, 0.226, -11.004], [-0.19, 0.182, -10.947], [-4.185, -3.156, -10.563], [-1.534, 3.325, -10.157], [-4.893, -0.537, -10.115], [-5.979, 4.213, -10.121], [-7.626, 0.043, -8.578], [-3.88, 6.595, -8.518], [-0.043, 0.003, -8.459], [-5.729, -3.33, -8.347], [-3.916, -0.01, -8.077], [-5.775, 3.354, -8.016], [-1.842, 3.338, -7.93], [-1.92, 7.746, -7.669], [-3.81, -2.279, -7.466], [-7.579, -2.107, -7.472], [-7.774, 4.466, -7.457], [-1.906, 1.058, -7.46], [-5.861, 1.096, -7.415], [-3.829, 4.495, -7.426], [-7.693, -2.221, -5.104], [-1.923, 7.773, -5.104], [-5.77, 1.11, -5.104], [-7.693, 4.442, -5.104], [-1.923, 1.11, -5.104], [-3.846, 4.442, -5.104], [-3.846, -2.221, -5.104], [-5.77, -1.11, -4.318], [-7.693, 2.221, -4.318], [-3.846, 2.221, -4.318], [-5.77, 5.552, -4.318], [-7.693, -4.442, -4.318], [-1.923, 5.552, -4.318], [-1.923, -1.11, -4.318], [-5.77, -1.11, -1.963], [-7.693, 2.221, -1.963], [-3.846, 2.221, -1.963], [-5.77, 5.552, -1.963], [-7.693, -4.442, -1.963], [-1.923, 5.552, -1.963], [-1.923, -1.11, -1.963], [-3.846, 0.0, -1.178], [-5.77, 3.331, -1.178], [-1.923, 3.331, -1.178], [-3.846, 6.662, -1.178], [-5.77, -3.331, -1.178], [-7.693, 0.0, -1.178], [-1.923, 9.993, -1.178], [-3.846, 0.0, 1.178], [-5.77, 3.331, 1.178], [-1.923, 3.331, 1.178], [-3.846, 6.662, 1.178], [-5.77, -3.331, 1.178], [-7.693, 0.0, 1.178], [-1.923, 9.993, 1.178], [-1.923, 1.11, 1.963], [-3.846, 4.442, 1.963], [-7.693, -2.221, 1.963], [-1.923, 7.773, 1.963], [-3.846, -2.221, 1.963], [-5.77, 1.11, 1.963], [-7.693, 4.442, 1.963], [-1.923, 1.11, 4.318], [-3.846, 4.442, 4.318], [-7.693, -2.221, 4.318], [-1.923, 7.773, 4.318], [-3.846, -2.221, 4.318], [-5.77, 1.11, 4.318], [-7.693, 4.442, 4.318], [-7.693, -4.442, 5.104], [-1.923, 5.552, 5.104], [-5.77, -1.11, 5.104], [-7.693, 2.221, 5.104], [-1.923, -1.11, 5.104], [-3.846, 2.221, 5.104], [-5.77, 5.552, 5.104], [-5.757, -1.173, 7.405], [-1.879, -1.097, 7.437], [-5.795, 5.606, 7.448], [-1.844, 5.561, 7.462], [-3.899, 2.191, 7.491], [-7.722, 2.298, 7.48], [-7.773, -4.475, 7.505], [-3.802, 6.602, 8.217], [-7.578, 0.062, 8.22], [-2.008, 3.346, 8.293], [-3.886, -0.076, 8.277], [-5.784, 3.418, 8.304], [-5.844, -3.368, 8.356], [-7.675, -6.636, 8.517], [-1.844, -1.294, 9.997], [-6.864, 0.283, 10.475], [-5.281, 4.386, 10.531], [-2.887, 3.614, 10.542], [-7.175, 2.713, 10.574], [-6.31, -2.307, 10.55], [-5.78, -4.694, 10.56], [-8.189, -3.825, 10.597], [-3.465, 6.12, 10.576], [-9.158, 1.103, 10.616], [-4.255, -0.568, 10.604], [-2.456, 1.11, 10.665], [-7.681, -6.33, 11.645], [-3.86, -3.058, 11.884], [-4.832, 1.932, 11.906], [-1.023, 5.265, 11.915], [-5.834, -0.826, 12.299], [-6.725, 4.139, 12.399], [-2.952, 7.525, 12.394], [-1.923, 2.53, 12.449], [-2.87, -0.287, 12.836], [-7.753, 1.398, 12.862], [-6.732, -3.618, 12.861], [-3.882, 4.714, 12.875], [-2.419, 8.921, 14.224], [-0.949, 1.358, 14.245], [-8.224, 3.876, 14.249], [-4.82, -1.947, 14.241], [-5.314, 0.561, 14.244], [-4.376, 7.225, 14.253], [-7.248, -1.108, 14.256], [-5.788, 3.032, 14.27], [-1.947, 6.388, 14.266], [-6.271, 5.572, 14.273], [-3.408, 2.21, 14.28], [-1.45, 3.909, 14.286], [-3.873, 4.721, 15.722], [-7.718, 1.386, 15.716], [-2.91, -0.279, 15.715], [-6.752, -3.606, 15.718], [-6.754, 4.162, 16.164], [-2.911, 7.493, 16.164], [-5.793, -0.832, 16.148], [-1.948, 2.498, 16.168], [-3.87, -3.051, 16.606], [-7.716, -6.387, 16.596], [-4.835, 1.94, 16.611], [-8.678, -1.385, 16.609], [-3.397, 6.099, 18.084], [-7.239, 2.766, 18.08], [-2.435, 1.098, 18.076], [-6.275, -2.226, 18.075], [-2.919, 3.617, 18.083], [-6.76, 0.285, 18.08], [-1.953, -1.383, 18.078], [-5.795, -4.714, 18.078], [-5.309, 4.443, 18.087], [-9.148, 1.112, 18.08], [-4.345, -0.555, 18.08], [-8.184, -3.886, 18.072], [-3.87, -3.053, 19.554], [-7.713, -6.389, 19.535], [-4.836, 1.941, 19.557], [-8.677, -1.386, 19.545], [-6.751, 4.164, 20.006], [-2.909, 7.494, 19.998], [-5.794, -0.833, 19.998], [-1.949, 2.496, 19.978], [-3.873, 4.722, 20.443], [-7.713, 1.389, 20.445], [-2.908, -0.281, 20.437], [-6.748, -3.609, 20.427]]}, "structure_relaxed_in_r2scan": {"lattice_angstrom": [[-1.923, 9.993, 0.0], [-7.693, -6.662, 0.0], [-3.087, -5.752, 36.834]], "species": ["Cr", "Cr", "Cr", "Cr", "Cr", "Cr", "Cr", "Cr", "Cr", "Cr", "Cr", "Cr", "Ta", "Ta", "Ta", "Ta", "Cr", "Cr", "Cr", "Cr", "Ta", "Ta", "Ta", "Ta", "Si", "Si", "Si", "Si", "Si", "Si", "Si", "Si", "Si", "Cr", "Si", "Ta", "Si", "Si", "Si", "Si", "Si", "Si", "Si", "Si", "Si", "Si", "Si", "Si", "Si", "Si", "Si", "Si", "Si", "Si", "Si", "Si", "Si", "Si", "Si", "Si", "Si", "Si", "Si", "Si", "Si", "Si", "Si", "Si", "Si", "Si", "Si", "Si", "Si", "Si", "Si", "Si", "Si", "Si", "Si", "Si", "Si", "Si", "Si", "Si", "Si", "Si", "Si", "Si", "Si", "Si", "Si", "Si", "Si", "Si", "Si", "Si", "Si", "Si", "Si", "Si", "Si", "Si", "Si", "Si", "Si", "Si", "Si", "Si", "Si", "Si", "Si", "Si", "Si", "Si", "Si", "Si", "Si", "Si", "Si", "Si", "Si", "Si", "Si", "Ta", "Si", "Si", "Si", "Si", "Si", "Si", "Si", "Si", "Si", "Si", "Si", "Ta", "Ta", "Ta", "Ta", "Cr", "Cr", "Cr", "Cr", "Ta", "Ta", "Ta", "Ta", "Cr", "Cr", "Cr", "Cr", "Cr", "Cr", "Cr", "Cr", "Cr", "Cr", "Cr", "Cr", "Ta", "Ta", "Ta", "Ta", "Cr", "Cr", "Cr", "Cr", "Ta", "Ta", "Ta", "Ta", "Cr", "Cr", "Cr", "Cr", "Cr", "Cr", "Cr", "Cr", "Cr", "Cr", "Cr", "Cr", "Ta", "Ta", "Ta", "Ta", "Cr", "Cr", "Cr", "Cr", "Ta", "Ta", "Ta", "Ta"], "cartesian_positions_angstrom": [[-5.59, 0.462, -14.996], [-6.09, 3.022, -15.004], [-3.182, -0.353, -14.962], [-4.17, 4.648, -14.943], [-6.572, 5.503, -14.94], [-5.116, -2.03, -14.94], [-8.038, 1.308, -14.944], [-1.26, 1.34, -14.925], [-1.752, 3.802, -14.891], [-7.096, -3.688, -14.912], [-2.716, 8.797, -14.916], [-2.239, 6.33, -14.893], [-3.667, 2.144, -13.544], [-8.463, 3.808, -13.53], [-4.677, 7.133, -13.472], [-7.537, -1.14, -13.509], [-6.586, 1.56, -13.17], [-2.72, 4.997, -13.044], [-5.618, -3.369, -12.978], [-1.67, -0.04, -13.013], [-4.579, -0.622, -12.718], [-5.621, 4.38, -12.678], [-0.773, 2.699, -12.503], [-1.765, 7.78, -12.517], [-5.136, 1.669, -11.306], [-2.299, -1.448, -11.217], [-6.069, -4.859, -11.229], [-3.613, 3.558, -11.224], [-6.468, -2.024, -11.23], [-7.504, 2.64, -11.23], [-3.597, 6.217, -11.116], [-2.788, 1.066, -11.186], [-1.161, 5.417, -11.148], [-7.03, 0.251, -10.984], [-0.214, 0.201, -10.955], [-4.185, -3.126, -10.593], [-1.634, 3.287, -10.129], [-4.86, -0.489, -10.135], [-5.93, 4.214, -10.128], [-7.636, 0.036, -8.561], [-3.826, 6.575, -8.515], [-0.057, -0.015, -8.462], [-5.773, -3.353, -8.374], [-3.919, -0.011, -8.069], [-5.788, 3.356, -8.006], [-1.851, 3.321, -7.894], [-1.901, 7.737, -7.637], [-3.826, -2.293, -7.508], [-7.588, -2.11, -7.468], [-7.791, 4.464, -7.457], [-1.91, 1.042, -7.451], [-5.868, 1.088, -7.411], [-3.829, 4.48, -7.418], [-7.693, -2.221, -5.104], [-1.923, 7.773, -5.104], [-5.77, 1.11, -5.104], [-7.693, 4.442, -5.104], [-1.923, 1.11, -5.104], [-3.846, 4.442, -5.104], [-3.846, -2.221, -5.104], [-5.77, -1.11, -4.318], [-7.693, 2.221, -4.318], [-3.846, 2.221, -4.318], [-5.77, 5.552, -4.318], [-7.693, -4.442, -4.318], [-1.923, 5.552, -4.318], [-1.923, -1.11, -4.318], [-5.77, -1.11, -1.963], [-7.693, 2.221, -1.963], [-3.846, 2.221, -1.963], [-5.77, 5.552, -1.963], [-7.693, -4.442, -1.963], [-1.923, 5.552, -1.963], [-1.923, -1.11, -1.963], [-3.846, 0.0, -1.178], [-5.77, 3.331, -1.178], [-1.923, 3.331, -1.178], [-3.846, 6.662, -1.178], [-5.77, -3.331, -1.178], [-7.693, 0.0, -1.178], [-1.923, 9.993, -1.178], [-3.846, 0.0, 1.178], [-5.77, 3.331, 1.178], [-1.923, 3.331, 1.178], [-3.846, 6.662, 1.178], [-5.77, -3.331, 1.178], [-7.693, 0.0, 1.178], [-1.923, 9.993, 1.178], [-1.923, 1.11, 1.963], [-3.846, 4.442, 1.963], [-7.693, -2.221, 1.963], [-1.923, 7.773, 1.963], [-3.846, -2.221, 1.963], [-5.77, 1.11, 1.963], [-7.693, 4.442, 1.963], [-1.923, 1.11, 4.318], [-3.846, 4.442, 4.318], [-7.693, -2.221, 4.318], [-1.923, 7.773, 4.318], [-3.846, -2.221, 4.318], [-5.77, 1.11, 4.318], [-7.693, 4.442, 4.318], [-7.693, -4.442, 5.104], [-1.923, 5.552, 5.104], [-5.77, -1.11, 5.104], [-7.693, 2.221, 5.104], [-1.923, -1.11, 5.104], [-3.846, 2.221, 5.104], [-5.77, 5.552, 5.104], [-5.725, -1.204, 7.414], [-1.851, -1.102, 7.442], [-5.766, 5.594, 7.438], [-1.818, 5.536, 7.476], [-3.876, 2.205, 7.493], [-7.713, 2.277, 7.482], [-7.736, -4.525, 7.481], [-3.773, 6.597, 8.221], [-7.548, 0.041, 8.23], [-1.941, 3.304, 8.316], [-3.862, -0.056, 8.301], [-5.78, 3.403, 8.306], [-5.82, -3.415, 8.366], [-7.612, -6.638, 8.612], [-1.879, -1.26, 9.981], [-6.898, 0.308, 10.493], [-5.267, 4.368, 10.521], [-2.91, 3.665, 10.546], [-7.222, 2.719, 10.571], [-6.354, -2.267, 10.567], [-5.752, -4.661, 10.554], [-8.215, -3.787, 10.571], [-3.493, 6.127, 10.583], [-9.199, 1.112, 10.62], [-4.294, -0.598, 10.606], [-2.466, 1.143, 10.622], [-7.665, -6.294, 11.581], [-3.866, -3.056, 11.959], [-4.843, 1.942, 11.946], [-1.094, 5.286, 11.966], [-5.854, -0.814, 12.357], [-6.717, 4.154, 12.431], [-2.991, 7.55, 12.442], [-1.943, 2.54, 12.474], [-2.848, -0.262, 12.82], [-7.784, 1.419, 12.871], [-6.742, -3.612, 12.842], [-3.898, 4.736, 12.931], [-2.428, 8.953, 14.236], [-0.967, 1.358, 14.245], [-8.236, 3.895, 14.247], [-4.847, -1.922, 14.245], [-5.325, 0.564, 14.248], [-4.38, 7.242, 14.264], [-7.273, -1.104, 14.265], [-5.813, 3.036, 14.262], [-1.967, 6.4, 14.275], [-6.293, 5.579, 14.284], [-3.42, 2.229, 14.276], [-1.469, 3.887, 14.28], [-3.884, 4.74, 15.752], [-7.74, 1.399, 15.724], [-2.924, -0.267, 15.718], [-6.764, -3.602, 15.724], [-6.771, 4.175, 16.135], [-2.925, 7.505, 16.143], [-5.807, -0.818, 16.133], [-1.966, 2.498, 16.144], [-3.891, -3.03, 16.616], [-7.727, -6.37, 16.606], [-4.856, 1.954, 16.609], [-8.68, -1.375, 16.608], [-3.41, 6.108, 18.09], [-7.256, 2.77, 18.077], [-2.45, 1.102, 18.083], [-6.288, -2.222, 18.081], [-2.932, 3.622, 18.086], [-6.772, 0.3, 18.083], [-1.973, -1.371, 18.075], [-5.816, -4.703, 18.079], [-5.322, 4.449, 18.089], [-9.157, 1.123, 18.084], [-4.361, -0.543, 18.08], [-8.197, -3.874, 18.067], [-3.888, -3.048, 19.556], [-7.72, -6.383, 19.531], [-4.856, 1.946, 19.553], [-8.692, -1.375, 19.542], [-6.76, 4.16, 20.028], [-2.935, 7.504, 20.024], [-5.81, -0.826, 20.03], [-1.964, 2.502, 20.006], [-3.895, 4.725, 20.43], [-7.729, 1.386, 20.452], [-2.928, -0.282, 20.428], [-6.765, -3.599, 20.417]]}}], "notes_on_the_results": {"notes": ["the search could add or remove atoms at the chemical potentials given, as if from a reservoir, and the interface energy includes what that gained; had the two crystals been their only source, with pure elements left over, the same cells would give 0.76 J/m², or less if those elements reacted in turn"]}, "run_times": ["structure search with the learned potential PET-MAD (195 atoms): 1,411 s on 16 vCPUs (AMD EPYC).", "r²SCAN relaxation in our DFT code (195 atoms): 236 s on 16 vCPUs (AMD EPYC).", "r²SCAN single point in our DFT code (195 atoms): 555 s on 60 vCPUs (AMD EPYC)."]}